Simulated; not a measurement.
{"material": "amorphous Al₅₇Si₃₆Y₇ oxide", "nominal_atomic_percent": {"Al": 21.27, "O": 62.69, "Si": 13.43, "Y": 2.61}, "how_its_cells_were_made": "The learned potential PET-MAD-S 1.6 cooled 6 melts of about 100 atoms (starting temperature 3900 to 4100 K) at 85 to 91 K/ps, with its pressure corrected to DFT's, to 45% of their starting temperature, and then to 300 K in a few ps. VASP, in r²SCAN+rVV10 without spin, then relaxed each glass's atoms and volume at 0 K. Springs kept the hot anions from pairing. So fast a quench leaves more disorder than a real glass has, and the composition may really crystallise or unmix.", "cell": "Number 5 of 6. One cell's values scatter about the glass's.", "atoms_in_the_cell": {"Al": 22, "O": 64, "Si": 14, "Y": 2}, "structure": {"method": "A learned potential's quench, last relaxed in r²SCAN+rVV10 by our DFT code.", "cubic_cell_side_angstrom": 10.657, "positions_angstrom": {"Al": [[8.24, 1.32, 2.83], [5.16, 2.99, 9.95], [4.54, 0.22, 5.31], [9.11, 7.09, 7.6], [2.25, 0.86, 6.88], [4.79, 7.49, 1.72], [6.13, 9.35, 3.64], [1.97, 2.37, 9.6], [3.53, 8.26, 9.72], [5.07, 2.5, 6.83], [9.38, 5.9, 0.9], [2.03, 1.57, 3.98], [6.47, 5.2, 7.2], [7.22, 1.26, 8.77], [9.16, 8.44, 4.61], [2.53, 5.27, 10.52], [2.05, 4.32, 3.6], [5.07, 1.4, 2.85], [0.88, 10.18, 9.57], [1.17, 3.22, 6.43], [3.25, 9.95, 2.47], [5.53, 5.66, 10.32]], "O": [[3.64, 1.91, 9.91], [1.79, 2.36, 7.86], [10.15, 4.98, 2.23], [3.99, 0.66, 1.53], [5.9, 1.33, 10.49], [0.91, 5.3, 4.4], [4.13, 4.5, 10.16], [8.33, 2.63, 1.62], [6.54, 4.0, 10.56], [4.13, 9.9, 9.98], [5.95, 9.67, 5.55], [1.84, 10.15, 7.99], [7.87, 8.79, 3.35], [1.02, 1.1, 10.35], [6.65, 0.53, 2.94], [3.97, 1.18, 6.84], [2.48, 6.52, 9.16], [5.61, 4.96, 4.06], [1.29, 1.59, 5.57], [5.38, 3.02, 2.24], [1.75, 8.74, 10.24], [1.95, 6.42, 1.05], [1.73, 0.06, 3.05], [9.85, 7.15, 3.73], [0.51, 8.89, 1.84], [1.78, 7.71, 6.84], [2.95, 9.94, 5.81], [7.46, 3.57, 6.25], [8.31, 5.55, 7.17], [9.89, 0.67, 2.3], [3.31, 8.41, 1.83], [3.77, 1.6, 4.12], [6.09, 8.73, 1.72], [9.91, 9.82, 9.22], [7.96, 6.77, 1.44], [8.17, 7.84, 8.87], [10.3, 9.71, 4.31], [5.92, 1.77, 5.44], [10.62, 6.41, 8.03], [8.47, 1.82, 4.49], [9.15, 4.41, 10.65], [8.37, 9.25, 0.61], [8.97, 4.9, 4.63], [3.71, 6.22, 5.34], [2.63, 3.72, 5.27], [1.5, 3.81, 10.47], [4.68, 7.24, 10.55], [4.53, 10.11, 3.64], [6.08, 5.93, 8.68], [5.3, 7.57, 3.68], [8.36, 2.15, 9.73], [7.22, 10.12, 8.97], [3.39, 4.72, 2.66], [1.34, 2.83, 2.98], [5.43, 5.73, 1.57], [8.63, 8.15, 6.26], [4.74, 4.26, 6.77], [10.19, 3.67, 6.62], [5.91, 2.55, 8.34], [10.35, 7.12, 0.16], [6.15, 6.58, 6.06], [2.07, 5.05, 7.16], [7.85, 1.11, 7.09], [4.01, 8.49, 7.91]], "Si": [[2.71, 8.99, 7.08], [1.52, 6.46, 7.85], [7.66, 8.31, 1.73], [8.88, 4.41, 6.14], [4.99, 4.52, 2.6], [7.53, 1.91, 5.77], [1.04, 7.74, 0.77], [3.36, 4.89, 6.14], [7.99, 3.29, 0.13], [0.18, 10.1, 2.87], [10.14, 5.6, 3.74], [4.45, 0.62, 10.62], [8.47, 9.27, 9.64], [5.25, 6.39, 4.74]], "Y": [[6.43, 8.56, 7.34], [10.64, 2.79, 1.23]]}}, "density": {"method": "The volume that VASP's r²SCAN+rVV10 gave after the learned potential's quench.", "known_error": "It was 4% from the measured density (root mean square) in 45 oxide glasses and dense films.", "g_per_cm3": 3.0}, "thermal_conductivity": {"method": "Calculated by the harmonic theory of Allen and Feldman, in r²SCAN+rVV10 without spin, by our plane-wave PAW DFT code. That relaxed the cell's atoms again at its volume, to 0.003 eV/Å, and found its force constants by perturbation theory, at 500 eV and Γ. They were interpolated to 4×4×4 wavevectors, with the long-ranged forces of the Born charges. A mode's diffusivity sums its couplings to the others by the heat flux, and we gave that sum's delta function a Gaussian's standard deviation of 1.5 meV, which is four spacings of the lower half of the modes. The modes have Bose–Einstein statistics, and the structure is frozen at every temperature. Anharmonicity, the long free paths of sound waves, any electrons' heat and a film's interfaces are left out.", "known_error": "It usually reads low, and it failed its check on films. For about 55 bulk oxide glasses at room temperature, it gave a median 0.8 of the measured value, and 0.65 to 1.1 for eight in ten. About a quarter of those were measured as diffusivities, which we multiplied by our own heat capacities. For 19 oxide and nitride films the median was 0.8 too, but that range was 0.5 to 1.6, and it predicted the changes between one laboratory's films no better than assuming none. In–Zn and In–Ga–Zn oxides read 0.45 to 0.75, and no oxide of Hf or Zr could be checked. Other temperatures are nearly unchecked, and the cold values can be much lower still, as Si₃N₄'s was at 100 K.", "at_300_k_w_per_m_k": 1.14, "along_x_y_and_z_at_300_k_w_per_m_k": [0.983, 1.27, 1.16], "by_temperature_w_per_m_k": {"100 K": 0.497, "150 K": 0.738, "200 K": 0.915, "250 K": 1.04, "300 K": 1.14, "400 K": 1.26, "500 K": 1.34, "600 K": 1.39}}, "dielectric_response": {"method": "Perturbation theory in r²SCAN+rVV10 by our DFT code, on a shifted 2×2×2 mesh, with the ions' part from the harmonic modes at Γ. One soft mode can dominate that part in a cell.", "known_error": "These weren't themselves checked against measurements. In 356 oxide cells both constants were a median 2% above those of a method in VASP, whose static constant erred by about 25% against measured oxides. That one was 1.6 to 1.8 times too high for five of nine films with much La or Zr, and only 0.4 to 0.6 of the four highest measured constants, those of Nb₂O₅, SrTa₂O₆, LaLuO₃ and a bismuth borate.", "electronic_dielectric_constant": 2.66, "static_dielectric_constant": 7.55, "mean_born_charges_e": {"Al": 2.79, "O": -1.76, "Si": 3.15, "Y": 3.65}}, "run_times": ["r²SCAN+rVV10 relaxation, perturbation theory with a field and Allen–Feldman sums in our DFT code (102 atoms): 436 s on 16 vCPUs (AMD EPYC)."]}